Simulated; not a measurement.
{"formula": "Cr2Ni5Rh2", "space_group": "C2/m", "property": "altermagnetism and spin splitting", "method": {"name": "r²SCAN", "program": "dft", "known_error": "Its classing of a given order agreed with a second analysis for all 137 antiferromagnets in our tests, so it is as sure as the calculated order and structure."}, "notes": ["The remaining notes are on the crystal's structure and ground state.", "r²SCAN puts the magnetic metals Cr, Fe and Co too low in energy beside many of their compounds, so one that has been made can seem unstable, most of all where that element is among its competing phases.", "r²SCAN can give a metal moments that are too large, or that the real one lacks, and can choose the wrong order."], "structure": {"cell": {"a": 10.868, "b": 3.58, "c": 5.735, "beta": 108.2}, "sites": [["Cr", "4i", 0.4414, 0, 0.67], ["Ni", "2a", 0, 0, 0], ["Ni", "4i", 0.2185, 0, 0.3294], ["Ni", "4i", 0.3325, 0, 0.9949], ["Rh", "4i", 0.1137, 0, 0.6732]], "relaxed_in": "r²SCAN", "starting_structure": "a calculated one from the Alexandria database"}, "values": {"is_altermagnet": false, "largest_spin_moment_within_a_sphere_μB": 2.49}, "ground_state": {"method": "r²SCAN", "program": "dft", "energy_above_hull_meV_per_atom": 86, "magnetic_order": "antiferromagnetic"}, "notes_on_the_results": {"notes": ["In the calculated order, spins are opposed in all of the Cr–Cr pairs at 2.64 Å and in all at 3.58 Å. The real crystal's pattern can be another.", "It isn't an altermagnet, since a translation takes one spin's atoms to the other's, which makes the two spins' bands the same at every k-point. None of the orders that were searched is one."]}}